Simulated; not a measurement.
{"formula": "SrPdGe", "space_group": "P2_13", "property": "electric field gradients and quadrupole couplings", "method": {"name": "r²SCAN", "program": "our DFT code", "known_error": "In our tests on 74 crystals, 83 quadrupole couplings of various elements lay typically 10% from the measured ones, and within 25% four times in five, though small ones can be far off."}, "notes": ["The gradients are for atoms at rest. Vzz is the tensor's principal value of largest size. A coupling is the size of eQVzz/h, for the isotope's tabulated quadrupole moment Q (Stone, IAEA, INDC(NDS)-0833, 2021).", "The gradient at Pd is what is left of large parts that cancel. In our repeats of gradients over 0.3 × 10²¹ V/m² that passed our other checks, our DFT code's and VASP's sizes differed by over a quarter at 3 of 36 sites of Pd and 12 of 55 of Pt."], "caution": "Some of these results are doubtful; see the notes after them.", "structure": {"cell": {"a": 6.635}, "sites": [["Sr", "4a", 0.1199, 0.1199, 0.1199], ["Pd", "4a", 0.8369, 0.8369, 0.8369], ["Ge", "4a", 0.4186, 0.4186, 0.4186]], "relaxed_in": "r²SCAN", "starting_structure": "a calculated one, made by putting other elements into a structure from the Materials Project or the Crystallography Open Database and relaxing it with the learned potential PET-OMat"}, "values": {"sites": {"Sr": {"Vzz_1e21_V_per_m2": -0.19, "asymmetry": 0.0, "isotope": "87Sr", "quadrupole_coupling_size_MHz": 1.37, "highest_NQR_line_MHz": 0.228}, "Pd": {"Vzz_1e21_V_per_m2": 8.19, "asymmetry": 0.0, "isotope": "105Pd", "quadrupole_coupling_size_MHz": 131, "highest_NQR_line_MHz": 39.2}, "Ge": {"Vzz_1e21_V_per_m2": 6.81, "asymmetry": 0.0, "Vzz_axis": "along ⟨111⟩", "isotope": "73Ge", "quadrupole_coupling_size_MHz": 32.3, "highest_NQR_line_MHz": 5.38}}}, "ground_state": {"method": "r²SCAN", "program": "our DFT code", "energy_above_hull_meV_per_atom": 0, "magnetic_order": "none"}, "notes_on_the_results": {"notes": ["Among the atoms of Ge, Vzz lies along 4 different directions.", "By Löwdin's projections, Ge's p orbital along the axis of Vzz holds 0.97 electrons, and the two across it 1.02 each on average. These counts move charge from anions to cations, so they compare only between sites with like neighbours, and to about 0.03 electron. In our tests an imbalance of under 0.2 electron followed the gradient poorly.", "At Sr and Pd, a coarser mesh of k-points may change the gradient by up to a quarter, or by 0.04 × 10²¹ V/m² where it is small."]}, "run_times": {"this_property": ["Our DFT code, r²SCAN single point with electric field gradients (12 atoms, 686 k-points): 12 s on 16 vCPUs (AMD EPYC).", "Our DFT code, r²SCAN single point with electric field gradients (12 atoms, 432 k-points): 34 s on 4 vCPUs (AMD EPYC).", "Our DFT code, r²SCAN single point (12 atoms, 432 k-points): 61 s on 4 vCPUs (AMD EPYC).", "Together these used 9.5 vCPU-minutes."]}}